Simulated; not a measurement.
{"formula": "NpOBr4", "space_group": "I4/m", "property": "refractive index and optical absorption", "method": {"name": "r²SCAN+rVV10 by independent particles, moved to HSE06's gap, without excitons, local fields, phonons or spin–orbit coupling", "program": "dft", "known_error": "We have no test on magnets, and in our tests on 54 other crystals with direct gaps over 1.2 eV, it missed the refractive index measured below the gap by 3% on average."}, "notes": ["Spin–orbit coupling, which is left out, splits a partly filled f shell, and may change the gap and this spectrum markedly.", "The onsets share the error of HSE06's gap. We have no test on such magnets, and in our tests on four magnetic dioxides of actinides HSE06 missed the measured gap by 0.3 eV on average.", "The remaining notes are on the crystal's structure and ground state.", "A partly filled 5f shell has several states in r²SCAN, and a calculation can end in one that is up to 0.1 eV per atom above the lowest, with another gap and another ranking of the magnetic orders.", "The ground state's moments on neptunium are the spins alone, without the orbital moments that spin–orbit coupling brings. The real moments on neptunium, and their order, may be quite different, or they may vanish.", "r²SCAN puts the filled 5f levels of neptunium too high and the empty ones too low, so the real gap may be much wider than r²SCAN's, as it was by 1.5 to 2 eV in our tests of three dioxides.", "With spin–orbit coupling a gap in r²SCAN+rVV10 is usually too narrow, so it needn't be nearer the real one than the gap without.", "r²SCAN+rVV10 can choose the wrong magnetic order, or give one to a crystal that really has none."], "caution": "Some of these results are doubtful; see the notes after them.", "structure": {"cell": {"a": 9.384, "c": 4.051}, "sites": [["Np", "2a", 0, 0, 0], ["O", "2b", 0, 0, 0.5], ["Br", "8h", 0.0725, 0.2697, 0]], "relaxed_in": "r²SCAN+rVV10", "starting_structure": "a calculated one from the Alexandria database"}, "values": {"refractive_index_at_long_wavelengths": 2.39, "electronic_permittivity": 5.7, "refractive_index_at_589_nm": 3.34, "refractive_index_at_589_nm_by_polarisation": {"across c": 3.7, "along c": 2.45}, "birefringence_at_long_wavelengths": 0.407, "birefringence_at_589_nm": 1.303, "abbe_number": null, "onset_of_direct_absorption_at_1_per_μm_eV": 1.97, "onset_above_band_gap_eV": 0.22, "onset_of_direct_absorption_at_10_per_μm_eV": 2.12, "direct_absorption_at_589_nm_per_μm": 8.0, "efficiency_of_an_ideal_solar_cell_0.5_μm_thick_by_direct_absorption_percent": 20.8}, "ground_state": {"method": "r²SCAN+rVV10", "program": "dft", "energy_above_hull_meV_per_atom": 60, "magnetic_order": "antiferromagnetic"}, "notes_on_the_results": {"notes": ["Every transition is moved up by 0.70 eV, which makes the least direct gap 1.82 eV, as in HSE06. The band gap in HSE06 is 1.75 eV, and without phonons nothing is absorbed between the two.", "The transition across r²SCAN+rVV10's least direct gap is forbidden or nearly so: its Kane energy 2|p|²/m is under 0.01 eV. No transition at that point up to 3.0 eV higher has a mean Kane energy of 1 eV.", "Some polarisation reaches 1 per μm at 1.93 eV, and at 2.04 eV all of them do, a spread of 0.11 eV. By axis, it is first reached at 1.94 eV across c and 2.04 eV along c.", "Up to 9 eV, the mean ε₂, smoothed by 0.1 eV, has peaks of 7.8 at 2.8 eV, 5.2 at 4.6 eV, 3.2 at 6.0 eV and 3.8 at 7.1 eV.", "Light of 589 nm lies above the direct gap, so the index there is the real part of a complex one, which we haven't tested and which can change fast with the wavelength. The mean index rises by 0.3046 from 656 to 486 nm, for an Abbe number of 7.6, which doesn't count, since the crystal absorbs at or near those wavelengths.", "Sunlight (AM1.5G) offers 21.1 mA/cm² above the band gap of 1.75 eV, of which a film 500 nm thick on a mirror, with no reflection at its front, absorbs 15.6 by direct transitions. With only the radiative loss of a perfect absorber with that gap, a film's efficiency would be 20.8%.", "In a magnet one shift for all transitions is crude, and those within an ion's own shell, which colour many such crystals, are missing. Local fields would lower the index and the absorption most for light polarised perpendicular to its chains. With Np, spin–orbit coupling could lower the edge by anything from almost nothing to about 1.2 eV, and no value from this spectrum is corrected for that. If p, d or f levels of Np form a band edge, spin–orbit coupling mixes them, which can brighten a weak or forbidden transition, though not one that parity forbids, and can shrink the spread between polarisations. r²SCAN+rVV10 misplaces the f levels of Np, so the transitions from or to them are unreliable.", "The order of its spins splits polarisations that the given structure makes alike, so the spread of the onsets is unsure, and the birefringence may owe something to that order."]}, "run_times": {"this_property": ["HSE06 single point with band energies (12 atoms, 18 k-points, bands at 10 k-points, spin-polarised): 12 min on 16 vCPUs (Intel Xeon).", "PBEsol+U single point, 2 runs (12 atoms, 12 k-points, spin-polarised): 11 to 26 s each on 4 vCPUs (Intel Xeon).", "PBEsol+U search for the lowest filling of the orbitals (12 atoms, 12 k-points, spin-polarised, light settings): 12 s on 4 vCPUs (Intel Xeon).", "HSE06 single point (12 atoms, 18 k-points, spin-polarised): 4.2 min on 16 vCPUs (Intel Xeon).", "r²SCAN+rVV10 single point with independent-particle optics, 2 runs (12 atoms, 180 k-points, spin-polarised): 1.8 min (1 k-point for the optics, 44 empty bands) and 32 min (87 empty bands, k·p interpolation between the k-points) on 16 vCPUs (Intel Xeon).", "Together these used 13 vCPU-hours."]}}